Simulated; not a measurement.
{"formula": "Rb2CrU2S6", "space_group": "C2/m", "property": "magnetic ground state among collinear orders", "method": {"name": "r²SCAN+rVV10", "program": "dft", "known_error": "On compounds of Ce, Yb and the actinides in our tests, it told rightly whether a magnet has a net moment or is an antiferromagnet in 29 of 41, and gave moments to 30 of 43 that have no magnetic order. Its competing phases and elements may have used any of our builds. Put on one zero, their energies agreed within 0.13 meV per atom in nine of ten, but about one magnetic run in fifty ended in another state."}, "notes": ["The moments are spins alone, and a site's is that within a sphere whose radius is about 0.4 of its atom's shortest bond.", "A label such as S1 counts that element's sites, in the structure's order.", "The values with spin–orbit coupling rest on a further run, with no atom moved and the spins started along c. All the others leave it out. A small change in an actinide's spin doesn't show that the coupling matters little.", "The polarisation is averaged over about 0.1 eV.", "A partly filled 5f shell has several states in r²SCAN, and a calculation can end in one that is up to 0.1 eV per atom above the lowest, with another gap and another ranking of the magnetic orders.", "The moments on uranium are the spins alone, without the orbital moment, which opposes the spin and is usually as large or larger. The real moments on uranium, and their order, may be quite different, or they may vanish.", "The fillings of the 5f orbitals in these states weren't compared, so some of the difference between them may not be a coupling of the spins.", "Without a U, r²SCAN+rVV10 can turn an insulating sulfide or selenide with moments into a metal, as r²SCAN did GaV₄S₈ in our tests, though most such metals had no gap in HSE06 either.", "r²SCAN+rVV10 can give a metal moments that are too large, or that the real one lacks, and can choose the wrong order."], "caution": "Some of these results are doubtful; see the notes after them.", "structure": {"cell": {"a": 6.767, "b": 11.729, "c": 8.081, "beta": 106.1}, "sites": [["Rb", "4g", 0, 0.163, 0], ["Cr", "2c", 0, 0, 0.5], ["U", "4h", 0, 0.3325, 0.5], ["S", "4i", 0.2493, 0, 0.3255], ["S", "8j", 0.2291, 0.1645, 0.6895]], "relaxed_in": "r²SCAN+rVV10", "starting_structure": "a calculated one from the Alexandria database"}, "values": {"magnetic_order": "ferromagnetic", "kind_of_order_is_decided_in_this_method": false, "net_moment_μB_per_formula_unit": 8.0, "magnetisation_T": 0.3, "site_moments_μB": {"Cr": 3.34, "U": 2.0, "S1": -0.08, "S2": -0.07}, "spin_polarisation_at_fermi_level_percent": 100, "whole_band_gap_of_the_insulating_spin_eV": 3.2, "with_spin_orbit": {"sizes_of_spin_moments_μB": {"Cr": 3.36, "U": 1.86}, "net_spin_moment_μB_per_formula_unit": 7.77}, "without_it_on_the_same_k_points": {"sizes_of_spin_moments_μB": {"Cr": 3.34, "U": 2.0}, "net_spin_moment_μB_per_formula_unit": 8.0}, "list_of_orders": [{"order": "spins opposed in none of the Cr–U pairs at 3.90 Å, half of the U–U pairs at 3.90 Å and none of the Cr–Cr pairs at 8.08 Å", "energy_meV_per_magnetic_atom": -0.5}, {"order": "spins opposed in none of the Cr–U pairs at 3.90 Å, half of the U–U pairs at 3.90 Å and all of the Cr–Cr pairs at 8.08 Å", "energy_meV_per_magnetic_atom": -0.4}, {"order": "parallel spins", "energy_meV_per_magnetic_atom": 0}, {"order": "Cr opposed to U (spins opposed in all of the Cr–U pairs at 3.90 Å, none of the U–U pairs at 3.90 Å and none of the Cr–Cr pairs at 8.08 Å)", "energy_meV_per_magnetic_atom": 3.6}]}, "ground_state": {"method": "r²SCAN+rVV10", "program": "dft", "energy_above_hull_meV_per_atom": 64}, "notes_on_the_results": {"notes": ["By their coarse meshes of k-points, the list's energies can be several meV off.", "The magnetic order is undecided, since the lowest states are too close to rank with confidence. One of them has a net moment of 0.3 μB per formula unit, and the values are for another.", "This is the lowest state found from 14 collinear starts. The list's distances and energies, per Cr or U atom, are from rougher runs with fewer k-points, on the structure relaxed from parallel spins. With the two compared states relaxed and with the full k-points, the best other state lies 24 meV per Cr or U atom higher. The list leaves out further states, from +0.1 up.", "It is a half-metal, with its gap in the minority spin. r²SCAN puts the filled 5f levels of uranium too high and the empty ones too low, which can close a gap, and then makes its magnetic order and spin polarisation unreliable.", "Spin–orbit coupling takes the ground state's density of states at the Fermi level from 0.27 to 0.19 per eV per atom."]}}